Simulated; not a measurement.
{"formula": "WTe4Cl", "space_group": "P-1", "property": "orbital make-up of the electronic states", "method": {"name": "r²SCAN+rVV10, with Löwdin's projections of the states", "program": "our DFT code", "known_error": "In our tests on 61 crystals, our DFT code and VASP agreed within 0.05 eV on a centre and 1 point on a share nine times in ten, but another choice of orbitals often changes a share by 10 to 60% of itself, and typically moves a centre by 0.1 eV, or by 0.3 for an early metal's d and 0.7 for a metal's p."}, "notes": ["Our DFT code projects the states on free atoms' orbitals, made orthogonal by Löwdin's method, and our own script averages over energy, so counts and shares are approximate.", "A shell's centre is the mean energy of the middle 80% of its filled states, over all its element's atoms, and its marks are the means around their 10% and 90% points. Its count includes its share of the bonds, so a formally empty shell has one too.", "Energies are from the valence-band top, and states are counted down to −17 eV. A shell may have gaps between its marks, so its centre is a mean and needn't be a level. Weight in a distant band can pull a mark far out, and the centre too.", "The shares of the highest filled and the lowest empty state are means over any states that are degenerate with them. Those within 0.3 eV can differ, since a flatter band nearby can outweigh that state.", "The rest of the states lies in shells that aren't named, such as most elements' outer s, or in no orbital, as between the atoms. Most metals' empty p shells aren't projected on, so their neighbours' counts and shares take in part of that weight.", "These states are calculated without spin–orbit coupling, which would split Te 5p and W 5d.", "The remaining notes are on the crystal's structure and ground state.", "Without spin–orbit coupling, a narrow gap in r²SCAN+rVV10 of a compound of Sb, Te, Hg or Tl can be too wide as well as too narrow."], "values": {"filled_shells": {"W 5d": {"electrons_per_atom": 5.1, "centre_eV": -2.6, "lower_mark_eV": null, "upper_mark_eV": -0.7}, "Te 5s": {"electrons_per_atom": 1.9, "centre_eV": -11.25, "lower_mark_eV": -13.4, "upper_mark_eV": -6.4}, "Te 5p": {"electrons_per_atom": 3.9, "centre_eV": -3.18, "lower_mark_eV": -6.3, "upper_mark_eV": -1.0}, "Cl 3p": {"electrons_per_atom": 5.5, "centre_eV": -2.84, "lower_mark_eV": -4.9, "upper_mark_eV": -1.6}}, "shares_within_0.3_eV_of_the_valence_band_top_percent": {"Te 5p": 62, "W 5d": 32, "Cl 3p": 4, "Te 5s": 1, "the rest": 2}, "shares_within_0.3_eV_of_the_conduction_band_bottom_percent": {"Te 5p": 73, "W 5d": 15, "Cl 3p": 5, "Te 5s": 2, "the rest": 5}, "shares_of_the_highest_filled_state_percent": {"Te 5p": 61, "W 5d": 33, "Cl 3p": 4, "Te 5s": 1, "the rest": 1}, "shares_of_the_lowest_empty_state_percent": {"Te 5p": 76, "W 5d": 16, "Cl 3p": 3, "Te 5s": 1, "the rest": 5}}, "structure": {"cell": {"a": 6.819, "b": 7.826, "c": 7.822, "alpha": 113.65, "beta": 102.01, "gamma": 102.27}, "sites": [["W", "2i", 0.2169, -0.0003, 0.4987], ["Te", "2i", 0.0261, 0.8781, 0.7279], ["Te", "2i", 0.1287, 0.3379, 0.689], ["Te", "2i", 0.3926, 0.8591, 0.1841], ["Te", "2i", 0.4532, 0.7551, 0.5581], ["Cl", "2i", 0.2545, 0.4072, 0.0778]], "relaxed_in": "r²SCAN+rVV10", "starting_structure": "a calculated one from the Open Quantum Materials Database"}, "ground_state": {"method": "r²SCAN+rVV10", "program": "our DFT code", "energy_above_hull_meV_per_atom": 21, "magnetic_order": "none"}, "notes_on_the_results": {"notes": ["Part of W 5d lies far down, among the s bands, which pull its lower mark down to −7.1 eV, so that isn't given as a value."]}, "run_times": {"this_property": ["Our DFT code, r²SCAN+rVV10 single point with density of states (12 atoms, 5×5×5 k-mesh, 576-point k-mesh for the density of states): 79 s on 16 vCPUs (Intel Xeon)."]}}